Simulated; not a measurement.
{"subject": "InAlP₂ with Si on 1.56% of the P sites (3.4×10²⁰ cm⁻³)", "series": ["Dopants on 1.56% of the P sites of InAlP₂ (3.4×10²⁰ cm⁻³)", "Si on P in InAlP₂"], "host": {"name": "InAlP₂", "space_group": "P-4m2", "conventional_vectors_ang": {"a": [0.0, -4.016, 0.0], "b": [4.016, 0.0, 0.0], "c": [0.0, 0.0, 5.694]}, "about": "Its lattice was relaxed beforehand in our DFT code, with r²SCAN. It's an ordered model of an alloy whose real crystals are usually disordered.", "conduction_edge_at": "M", "valence_edge_at": "Γ"}, "cell": {"about": "One neutral dopant in a periodic cell with the undoped lattice, so the dopants form an ordered array, all of them substitutional, with no pairs, clusters or compensating defects. It doesn't show whether so much can be dissolved, or how much of it would be active in a real sample. In particular, one neutral dopant can't form a negative DX centre by taking another's electron.", "formula": "In32Al32P63Si", "nearest_dopants_apart_ang": 16.1, "vectors_ang": [[16.066, 0.0, 0.0], [0.0, 16.066, 0.0], [8.033, 8.033, 11.388]]}, "structure": {"method": "r²SCAN in VASP 6.6.1 (our patched build), on a k-mesh of 3×3×3, through Γ, with our own optimiser. PBEsol first relaxed 6 starts with no symmetry in a cell of 64 atoms: the dopant on its site, with its neighbours moved out or in, with a bond broken in either of two ways, and shaken. r²SCAN then relaxed the lowest few there, each with the symmetry that it nearly had, and the best once more with no symmetry and a bond stretched. The lowest, and up to three others that might be lower at this concentration, were then relaxed in this cell. A form with less symmetry is taken only if it's lower by about 0.03 eV. In r²SCAN, a dopant whose valence differs from the replaced atom's began with a moment, and unless one is given lost it, or was lower without it. A hybrid's own relaxation, which wasn't run, might trap a carrier that this leaves free.", "site": "P site, beside 2 Al and 2 In", "point_group": "mm2", "keeps_the_site's_symmetry": true, "dopant's_move_ang": 0.1, "bonds_ang": ["Al 2.420", "Al 2.420", "In 2.599", "In 2.599"], "moment_bohr_magnetons": 0.98, "the_replaced_atom's_bonds_ang": ["Al 2.389", "Al 2.389", "In 2.538", "In 2.538"], "atoms_near_the_dopant_ang": ["Si 0.000 0.000 0.000", "Al 2.081 0.000 1.234", "Al -2.081 0.000 1.234", "In 0.000 -1.943 -1.726", "In 0.000 1.943 -1.726", "P 2.032 -2.017 2.521", "P 2.032 2.017 2.521", "P -2.032 -2.017 2.521", "P -2.032 2.017 2.521", "P 0.000 3.958 -0.104", "P 0.000 -3.958 -0.104", "P 4.058 0.000 -0.093", "P -4.058 0.000 -0.093"]}, "lattice_strain": {"method": "r²SCAN in VASP 6.6.1 (our patched build): the doped cell's stress, less the undoped cell's and corrected for the plane waves' cutoff and the forces left on its atoms, over the host's stiffness. This is the strain that would free the cell, to first order, averaged over the dopant's orientations. It includes the free carriers' own effect. The bands below are at the undoped lattice, and the gap's further change is the undoped host's under this strain, in r²SCAN.", "known_error": "Against measured lattices, for 17 dopants in Si, Ge, diamond, GaAs, GaSb and two oxides, the median error in the strain over the dopants' density was 0.25 Å³, or 9%, with every sign right, which passed our check. In those oxides, Nb's in SrTiO₃ was 1% too large, and Sn's in In₂O₃ 37% too small. It has no layered host.", "mean_linear_strain_percent": 0.064, "by_axis_percent": {"across c": -0.016, "along c": 0.224}, "linear_strain_over_the_dopants'_density_ang3": 1.89, "gap's_further_change_eV": -0.005}, "bands": {"method": "Each method is a self-consistent run in VASP 6.6.1 (our patched build) on the structure above, with a Gaussian smearing of 0.08 eV and no spin–orbit coupling. Our own script unfolds its orbitals by projecting them on the host's Bloch states. A doped cell's band edge is where most of the weight of the host's edge state has gone, so the dopant's own states may lie in the gap beyond it. Where the dopant splits degenerate states, an edge or valley is the mean of those that fold onto one k-point of the cell. Changes are from the same cell with no dopant, and an edge's own shift is against the mean potential at the cores of the host's atoms beyond the dopant's neighbours. A share on an atom is that of the weight within all the atoms' spheres. Carriers count as free where over half of their orbital (or 35%, if that gives a whole number of them) lies on the host's few states nearest the edge, or nearly all on its nearest dozen, and the edge itself holds some. Two filled orbitals that share one such state evenly count as one. The plane waves reach 330 eV, with the PAW files Al_GW, In_d_GW, P_GW and Si_GW. The array folds host states near the valence edge onto each other, and the dopant's self-consistent potential mixes them. The scattering potential is the root-mean-square matrix element between those that first become nearly level, about 0.17 eV from the edge and 0.48 Å⁻¹ apart, times the cell's volume. Where a second band is nearly level at the same wavevector, the mean includes the element with it too, which may be zero by symmetry. In the Born approximation the rate of scattering between them goes as its square. It isn't a mobility, and says nothing of scattering between other states. It's left out where the dopant mixes them strongly with further levels. Levels are from the doped cell's valence edge, and their ranges are over the k-points that were run. The dopant's own are the states with over a quarter of their weight on it, within the energies that were looked at.", "known_error": "Which of a dopant's carriers are bound, and its own levels, weren't checked against measurements, and one dopant in a cell can't be a mixture of charge states. Mo on 6.25% of In₂O₃'s In sites has no free electrons here in HSE06, though measured Mo-doped films have 2 to 5×10²⁰ cm⁻³. In our tests on F in ZnO and Al in Si, a cutoff of 620 eV with finer grids moved the meta-GGAs' change of gap, Fermi level and mass by at most 1%. For Al in 54 atoms of Si, a finer k-mesh moved HSE06's by 3%, 1% and under 1%. The array's shape matters. For 147 dopants in two shapes of cell, scaled to one concentration, r²SCAN's change of gap differed by a median of 0.012 eV (28% of it), and for one in ten by over 0.04 eV, or more than its own size. ", "r²SCAN, a meta-GGA": {"k_mesh": "3×3×3, through Γ", "spin": "It was started with a moment, and the array's moments are all parallel. An edge's level is the two spins' mean.", "outcome": "It gives no free carriers.", "moment_bohr_magnetons": {"cell": 0.98, "in_the_dopant's_sphere": 0.13, "in_its_neighbours'": 0.1}, "undoped_gap_eV": 1.919, "gap_change_eV": -0.027, "conduction_edge": {"shift_eV": 0.009, "weight_kept_percent": 100, "on_the_dopant_percent": 0.3, "minority_spin_over_majority_eV": 0.006}, "valence_edge": {"shift_eV": 0.037, "weight_kept_percent": 78, "on_the_dopant_percent": 4.5, "split_in_the_minority_spin_between": [{"shift_eV": -0.089, "weight_percent": 35}, {"shift_eV": 0.08, "weight_percent": 43}, {"shift_eV": 0.463, "weight_percent": 14}], "minority_spin_over_majority_eV": -0.067}, "gap_between_the_cell's_filled_and_empty_bands_at_the_k_points_run_eV": 0.106, "next_valleys": [{"band": "conduction", "at": "0.21 of the way from Γ to Z", "from_the_edge_when_undoped_eV": 0.133, "change_eV": 0.002}, {"band": "conduction", "at": "R", "from_the_edge_when_undoped_eV": 0.264, "change_eV": 0.002}], "scattering_potential_for_holes_eV_ang3": 200.0, "impurity_bands_in_the_gap": [{"spin": "minority", "mean_eV": 0.27, "range_eV": [0.15, 0.43], "filled_percent": 2, "on_the_dopant_percent": 18, "on_its_neighbours_percent": 26, "can_hold_electrons": 1}], "energies_looked_at_eV": [-1.1, 3.7], "notes": ["The cell's own gap is narrower than that between these edges, since other states lie between them."]}, "TASK, a meta-GGA made for band gaps": {"k_mesh": "3×3×3, through Γ", "spin": "It was started with a moment, and the array's moments are all parallel. An edge's level is the two spins' mean.", "outcome": "It gives no free carriers.", "moment_bohr_magnetons": {"cell": 0.99, "in_the_dopant's_sphere": 0.15, "in_its_neighbours'": 0.1}, "undoped_gap_eV": 2.309, "gap_change_eV": -0.042, "conduction_edge": {"shift_eV": 0.003, "weight_kept_percent": 100, "on_the_dopant_percent": 0.5, "minority_spin_over_majority_eV": 0.014}, "valence_edge": {"shift_eV": 0.044, "weight_kept_percent": 78, "on_the_dopant_percent": 4.9, "split_in_the_minority_spin_between": [{"shift_eV": -0.281, "weight_percent": 8}, {"shift_eV": -0.092, "weight_percent": 36}, {"shift_eV": 0.098, "weight_percent": 42}, {"shift_eV": 0.512, "weight_percent": 13}], "minority_spin_over_majority_eV": -0.069}, "gap_between_the_cell's_filled_and_empty_bands_at_the_k_points_run_eV": 0.154, "next_valleys": [{"band": "conduction", "at": "0.21 of the way from Γ to Z", "from_the_edge_when_undoped_eV": 0.373, "change_eV": 0.005}, {"band": "conduction", "at": "R", "from_the_edge_when_undoped_eV": 0.367, "change_eV": 0.01}], "scattering_potential_for_holes_eV_ang3": 220.0, "impurity_bands_in_the_gap": [{"spin": "minority", "mean_eV": 0.32, "range_eV": [0.21, 0.47], "filled_percent": 1, "on_the_dopant_percent": 19, "on_its_neighbours_percent": 26, "can_hold_electrons": 1}], "energies_looked_at_eV": [-1.1, 4.3], "notes": ["The cell's own gap is narrower than that between these edges, since other states lie between them.", "This method puts another state lowest at the conduction edge's k-point than the others do, so its edge and its change of gap are that state's."]}, "LAK, a meta-GGA made for gaps and bonding": {"k_mesh": "3×3×3, through Γ", "spin": "It was started with a moment, and the array's moments are all parallel. An edge's level is the two spins' mean.", "outcome": "It gives no free carriers.", "moment_bohr_magnetons": {"cell": 1.0, "in_the_dopant's_sphere": 0.15, "in_its_neighbours'": 0.14}, "undoped_gap_eV": 2.322, "gap_change_eV": -0.026, "conduction_edge": {"shift_eV": 0.008, "weight_kept_percent": 100, "on_the_dopant_percent": 0.3, "minority_spin_over_majority_eV": 0.006}, "valence_edge": {"shift_eV": 0.034, "weight_kept_percent": 83, "on_the_dopant_percent": 4.0, "split_in_the_minority_spin_between": [{"shift_eV": -0.072, "weight_percent": 39}, {"shift_eV": 0.074, "weight_percent": 43}, {"shift_eV": 0.631, "weight_percent": 10}], "minority_spin_over_majority_eV": -0.058}, "gap_between_the_cell's_filled_and_empty_bands_at_the_k_points_run_eV": 0.317, "next_valleys": [{"band": "conduction", "at": "0.21 of the way from Γ to Z", "from_the_edge_when_undoped_eV": 0.137, "change_eV": 0.0}, {"band": "conduction", "at": "R", "from_the_edge_when_undoped_eV": 0.323, "change_eV": 0.001}], "scattering_potential_for_holes_eV_ang3": 180.0, "impurity_bands_in_the_gap": [{"spin": "minority", "mean_eV": 0.46, "range_eV": [0.36, 0.6], "filled_percent": 0, "on_the_dopant_percent": 21, "on_its_neighbours_percent": 29, "can_hold_electrons": 1}], "energies_looked_at_eV": [-1.2, 4.0], "notes": ["The cell's own gap is narrower than that between these edges, since other states lie between them."]}, "no_result": {"HSE06": "It wasn't run in this cell."}, "agreement": "The methods agree on the number of free carriers. At the undoped lattice the gap narrows in r²SCAN, TASK and LAK."}, "run_times": ["PBEsol relaxation of a doped cell in VASP, 6 runs (64 atoms): 213 to 447 s each on 8 vCPUs (AMD EPYC).", "r²SCAN relaxation of a doped cell in VASP, 3 runs (64 to 128 atoms): 1,457 to 7,786 s each on 32 vCPUs (AMD EPYC, Intel Xeon).", "r²SCAN bands of the doped cell in VASP (128 atoms): 5,589 s on 32 vCPUs (AMD EPYC).", "r²SCAN bands of the undoped cell in VASP (128 atoms): 3,176 s on 32 vCPUs (AMD EPYC).", "TASK bands of the doped cell in VASP (128 atoms): 6,461 s on 32 vCPUs (AMD EPYC).", "TASK bands of the undoped cell in VASP (128 atoms): 2,711 s on 32 vCPUs (AMD EPYC).", "LAK bands of the doped cell in VASP (128 atoms): 6,248 s on 32 vCPUs (Intel Xeon).", "LAK bands of the undoped cell in VASP (128 atoms): 2,558 s on 32 vCPUs (AMD EPYC).", "r²SCAN stress of the doped cell in VASP (128 atoms): 6,645 s on 32 vCPUs (AMD EPYC).", "r²SCAN stress of the undoped cell in VASP (128 atoms): 1,958 s on 32 vCPUs (AMD EPYC)."]}